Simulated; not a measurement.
{"formula": "PtGe", "space_group": "Pnma", "property": "relaxed structure and ground state", "method": {"name": "MS2", "program": "VASP 6.6.1", "in_general": "The crystal is relaxed with density functional theory in VASP, a plane-wave PAW code, using MS2, a meta-GGA functional, with spin. DFT starts from a learned potential's guess (PET-MAD or PET-OMat) where that lies near the starting structure, and from the starting structure too where the guess goes far. A few collinear magnetic orders are tried wherever a moment survives, and the relaxation keeps the starting symmetry unless such an order lowers it. All this is at 0 K, for perfectly ordered crystals, without zero-point energy, spin–orbit coupling, a Hubbard U or long-range dispersion forces. VASP gives the energies, forces and stresses, and our own optimiser moves the atoms and the cell, with the stress corrected for the finite cutoff. In our tests, runs on one structure settled in states up to 0.17 eV per atom apart, and volumes were up to 8% too small."}, "values": {"volume_Å3_per_atom": 15.99, "density_g_per_cm3": 13.9, "formation_energy_eV_per_atom": -0.51, "band_gap_eV": 0.0, "magnetic_order": "none"}, "structure": {"cell": {"a": 5.712, "b": 3.693, "c": 6.065}, "sites": [["Pt", "4c", 0.0008, 0.25, 0.1904], ["Ge", "4c", 0.3158, 0.25, 0.9114]], "relaxed_in": "MS2", "starting_structure": "a measured one from the Crystallography Open Database", "before_relaxation": {"space_group": "Pnma", "cell": {"a": 5.719, "b": 3.697, "c": 6.084}, "sites": [["Pt", "4c", 0.0005, 0.25, 0.1908], ["Ge", "4c", 0.315, 0.25, 0.91]]}}, "measured": ["Measured at an unlisted temperature: a = 5.719 Å, b = 3.697 Å and c = 6.084 Å (Graeber et al., Acta Crystallographica B 29, 1991, 1973; COD 2107071). The relaxed volume is 0.5% smaller. In the measured cell, the relaxed fractional coordinates put every atom within 0.01 Å of its measured place."], "notes_on_the_results": {"notes": ["Relaxed PtGe: space group Pnma, 8 atoms in the primitive cell, 15.99 Å³ per atom, 13.90 g/cm³", "Neighbours: Pt has 6 Ge at 2.47 to 2.66 Å and 4 Pt (2 at 2.95 and 2 at 2.96 Å). Ge has 6 Pt at 2.47 to 2.66 Å. The shortest Ge–Ge distance is 3.00 Å.", "Formation energy: −0.510 eV per atom, from fcc Pt (space group Fm-3m) and Ge (space group Fd-3m).", "Magnetism: no moments. No lower state came from starting with parallel spins.", "Band gap (MS2): none, so it is a metal. Its electrons could fill whole bands, but these overlap the next by at least 1.52 eV. The density of states at the Fermi level, averaged over about 0.1 eV, is 0.25 per eV per atom."]}, "run_times": {"this_calculation": ["VASP, MS2 single point, 3 runs (8 atoms, light settings): from 4.5 min (54 k-points, spin-polarised) to 6.4 min (180 k-points, spin-polarised) on 4 vCPUs, summing to 16 min.", "VASP, MS2 single point (8 atoms, 350 k-points): 2.8 min on 16 vCPUs (AMD EPYC).", "The learned potential PET-OMat, finite-difference Hessian to precondition DFT's relaxation, 2 runs (8 atoms): 10 to 11 s each on 4 vCPUs (AMD EPYC).", "VASP, MS2 relaxation, 2 runs (8 atoms): 7.8 min (144 k-points, 5 steps) and 11 min (350 k-points, 4 steps) on 16 vCPUs (AMD EPYC).", "VASP, MS2 single point with band energies (8 atoms, 350 k-points, bands at 176 k-points): 9.1 min on 16 vCPUs (AMD EPYC).", "Together these used 9.2 vCPU-hours."]}}